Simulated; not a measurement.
{"formula": "Zr6CoGa2", "space_group": "P-62m", "property": "vacancy", "of": {"defect": "Zr vacancy", "site": ["Zr", "3f", 0.4049, 0, 0], "charge": 0}, "method": {"name": "r²SCAN supercell, relaxed in a fixed cell", "program": "dft", "known_error": "In 25 pure metals the vacancy's energy was 0.3 eV from the measured one on average and up to 1.1 eV off; no alloy or metallic compound was checked, and of magnetic compounds only two oxides, whose O vacancies were 0.3 and 0.9 eV too high."}, "notes": ["It is in a ferromagnetic supercell of 54 atoms that repeats every 10.3 Å.", "An element's sites are numbered in the order in which the structure lists them.", "The remaining notes are on the crystal's structure and ground state.", "r²SCAN puts the magnetic metals Cr, Fe and Co too low in energy beside many of their compounds, so one that has been made can seem unstable, most of all where that element is among its competing phases."], "caution": "Some of these results are doubtful; see the notes after them.", "structure": {"cell": {"a": 7.83, "c": 3.362}, "sites": [["Zr", "3f", 0.4049, 0, 0], ["Zr", "3g", 0.7523, 0, 0.5], ["Co", "1a", 0, 0, 0], ["Ga", "2d", "1/3", "2/3", 0.5]], "relaxed_in": "r²SCAN", "starting_structure": "a calculated one from the Materials Project"}, "values": {"formation_energy_with_its_atom_put_in_its_element_eV": 2.97, "the_same_with_no_atom_moved_eV": 3.19, "element_as": "ω-Zr (space group P6/mmm, lower in r²SCAN than its usual form)", "change_of_net_moment_muB": -0.5}, "ground_state": {"method": "r²SCAN", "program": "dft", "energy_above_hull_meV_per_atom": 11, "magnetic_order": "ferromagnetic", "kind_of_order_is_decided_in_this_method": false}, "notes_on_the_results": {"notes": ["Of the sites that DFT relaxed, the cheapest is Zr1.", "Relaxing moves the nearest atoms: 4 Ga by 0.09 Å inwards; 1 Co by 0.07 Å outwards; 8 Zr by between 0.06 Å inwards and 0.06 Å outwards.", "A learned potential (PET-OMat) gave DFT its first guesses, and found no other low minimum by pushing the atoms around this vacancy. Also relaxed: Zr2, 0.04 eV higher (its largest move is Co's 0.34 Å).", "The crystal lies above a mixture that has elemental Zr, so Zr's chemical potential in it may be above the element's, which would raise the energy by as much.", "The remaining notes are on the crystal's structure and ground state.", "The magnetic order is undecided, since the lowest states are too close to rank with confidence. DFT often gives a metal weak moments that the real one lacks, so this one's may not be real."]}, "run_times": {"this_property": ["The learned potential PET-OMat, relaxations of a supercell with a vacancy (53 atoms, 2 defect positions): 31 s on 16 vCPUs (Intel Xeon).", "r²SCAN relaxation in a fixed cell, 4 runs (3×3×3 k-mesh, spin-polarised): from 4.4 min (53 atoms, 5 steps) to 21 min (53 atoms, 8 steps) on 16 vCPUs (Intel Xeon), summing to 44 min.", "r²SCAN single point, 6 runs (spin-polarised): from 90 s (9 atoms, 1,050 k-points) to 24 min (53 atoms, 175 k-points) on 16 vCPUs, summing to 65 min.", "r²SCAN single point (9 atoms, 162 k-points, spin-polarised): 41 s on 4 vCPUs (Intel Xeon 6975P-C).", "Together these used 29 vCPU-hours.", "Its runs, timed or not, include those on the perfect crystal, but not any shared ones behind its element's energy."]}}